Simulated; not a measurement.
{"formula": "YInAl2", "space_group": "P4/mmm", "property": "electric field gradients and quadrupole couplings", "method": {"name": "r²SCAN", "program": "dft", "known_error": "In our tests on 74 crystals, 83 quadrupole couplings of various elements lay typically 10% from the measured ones, and within 25% four times in five, though small ones can be far off."}, "notes": ["The gradients are for atoms at rest. Vzz is the tensor's principal value of largest size. A coupling is the size of eQVzz/h, for the isotope's tabulated quadrupole moment Q (Stone, IAEA, INDC(NDS)-0833, 2021).", "Spin–orbit coupling is left out, which can move the gradients at and beside In. In our tests it moved some heavy elements' by next to nothing, and Bi's in Bi₂Se₃ by over half."], "caution": "Some of these results are doubtful; see the notes after them.", "structure": {"cell": {"a": 4.395, "c": 4.316}, "sites": [["Y", "1a", 0, 0, 0], ["In", "1c", 0.5, 0.5, 0], ["Al", "2e", 0, 0.5, 0.5]], "relaxed_in": "r²SCAN", "starting_structure": "a calculated one from the Alexandria database"}, "values": {"sites": {"Y": {"Vzz_1e21_V_per_m2": -0.86, "asymmetry": 0.0}, "In": {"Vzz_1e21_V_per_m2": 10.2, "asymmetry": 0.0, "isotope": "115In", "quadrupole_coupling_size_MHz": 190, "highest_NQR_line_MHz": 31.6}, "Al": {"Vzz_1e21_V_per_m2": 2.3, "asymmetry": 0.14, "Vzz_axis": "at right angles to c", "isotope": "27Al", "quadrupole_coupling_size_MHz": 8.14, "highest_NQR_line_MHz": 2.43}}}, "ground_state": {"method": "r²SCAN", "program": "dft", "energy_above_hull_meV_per_atom": 64, "magnetic_order": "none"}, "notes_on_the_results": {"notes": ["Among the atoms of Al, Vzz lies along 2 different directions.", "By Löwdin's projections, Al's p orbital along the axis of Vzz holds 0.59 electrons, and the two across it 0.74 each on average. These counts move charge from anions to cations, so they compare only between sites with like neighbours, and to about 0.03 electron. In our tests an imbalance of under 0.2 electron followed the gradient poorly.", "At Y and In, a coarser mesh of k-points may change the gradient by up to a quarter, or by 0.04 × 10²¹ V/m² where it is small."]}, "run_times": {"this_property": ["r²SCAN single point with electric field gradients (4 atoms, 11,664 k-points): 10 s on 16 vCPUs (AMD EPYC).", "r²SCAN single point with electric field gradients (4 atoms, 4,394 k-points): 19 s on 4 vCPUs (AMD EPYC).", "r²SCAN single point (4 atoms, 2,420 k-points): 12 s on 4 vCPUs (AMD EPYC).", "Together these used 4.7 vCPU-minutes."]}}